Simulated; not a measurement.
{"formula": "EuRhF6", "space_group": "Fm-3m", "property": "Bader charges", "method": {"name": "r²SCAN, with Bader's analysis of the density", "program": "our DFT code", "known_error": "In our tests on over 100 crystals, our DFT code's and VASP's mean charges of an element differed by 0.01 e in the median, and by about 0.3 e at most, in perchlorates, where our DFT code's match a calculation with all the electrons."}, "notes": ["A Bader charge is not an oxidation state: in a salt it's usually smaller, and in an alloy it also counts how the atoms share the space.", "Our own script averages the atoms' charges, and gives any maximum of the density on a bond between two like atoms of a non-metal or metalloid to those atoms.", "The remaining notes are on the crystal's structure and ground state.", "r²SCAN puts Eu's filled 4f levels too high, which narrows the gap of a compound of divalent Eu or closes it, and its volume can be 5% too small. It also binds trivalent Eu too weakly, by about 0.6 eV for each Eu atom beyond its usual error, in our test against measurement.", "Beside the open 4f shell of trivalent Ce, Eu or Yb, the gap in r²SCAN usually opens at the 4f levels, and was 4 to 8 times too narrow in our tests on five oxides.", "r²SCAN can choose the wrong magnetic order, or give one to a crystal that really has none."], "caution": "The crystal's structure or ground state is in some doubt; see the notes after the results.", "values": {"mean_charges_e": {"Eu": 2.27, "Rh": 1.82, "F": -0.68}, "mean_basin_volumes_Å3": {"Eu": 16.1, "Rh": 11.7, "F": 16.4}}, "structure": {"cell": {"a": 8.407}, "sites": [["Eu", "4a", 0, 0, 0], ["Rh", "4b", 0.5, 0.5, 0.5], ["F", "24e", 0.2669, 0, 0]], "relaxed_in": "r²SCAN", "starting_structure": "a calculated one from the Alexandria database"}, "ground_state": {"method": "r²SCAN", "program": "our DFT code", "energy_above_hull_meV_per_atom": 77, "magnetic_order": "ferromagnetic"}, "notes_on_the_results": {"notes": ["The basins leave out 15% of the cell, where the density is under 0.001 electrons per bohr³.", "The remaining notes are on the crystal's structure and ground state.", "Another structure of this formula, one built by analogy with a form of CaRhF₆, in space group R-3, lies 19 meV per atom below the crystal.", "Its Eu has a moment of about 6 μB, which marks it as trivalent, or nearly so. The real trivalent ion has no moment in its ground state, since its orbital moment, which is left out here, cancels its spin. r²SCAN also puts its one empty majority-spin 4f level at or just above the Fermi level, which closes any real gap or makes it far too narrow.", "A distortion to a lower symmetry strains the crystal by up to 0.5%, which is averaged out in the structure that is given."]}, "run_times": {"this_property": ["Our DFT code, r²SCAN single point with Bader charges (8 atoms, 7×7×7 k-mesh, spin-polarised): 48 s on 4 vCPUs (Intel Xeon)."]}}